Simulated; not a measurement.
{"reaction": "SiMe(NMe2)3 → SiHMe(NMe2)2 + MeN=CH2", "what": "β-Hydride elimination from NMe2 in tris(dimethylamino)(methyl)silane, in the gas", "ligands": {"Me": "methyl", "NMe2": "dimethylamido"}, "about": "Each species is calculated as one uncharged molecule in vacuum, in its lowest form found, whatever its form in a real solid, liquid or vapour. Molecules are chosen to fill series, and some have never been made.", "series": ["β-Hydride elimination from NMe2 in Si(NMe2)3Z, in the gas"], "method": {"program": "The DFT code, in Gaussian basis sets, with all electrons and scalar relativity (X2C).", "structures": "Shapes, conformers and spins were searched with the learned potential OrbMol-v2. The lowest few of each spin were then relaxed in PBE0-D3(BJ), which also gave the harmonic vibrations. That used x2c-TZVPPall on C and H, and the energies' basis on other atoms.", "energies": "Single points on those structures, each with a search for lower electronic states, in x2c-TZVPPall (quadruple zeta from K on) with added diffuse functions, and with no counterpoise correction. Open shells are unrestricted, and so is a singlet where that lowers it. Each species has the spin that is lowest in ωB97M-V, which is the main method. ωB97M(2) is a double hybrid.", "CCSD(T)": "On restricted Hartree–Fock orbitals, in x2c-TZVPPall, plus MP2's change on going to x2c-QZVPPall with added diffuse functions. Hf to Hg instead have cc-pwCVTZ-PP and cc-pwCVQZ-PP, with core potentials. The valence is correlated, with any shells just under it, and the rest is frozen. It isn't extrapolated to a complete basis.", "thermal_terms": "An ideal gas at 1 bar, of rigid rotors with PBE0-D3(BJ)'s unscaled harmonic vibrations. The entropy of modes under about 100 cm⁻¹ is damped by Grimme's formula. Only one conformer counts, so entropies and free energies of floppy molecules are rough. All the methods share these terms, and the spin–orbit shift.", "charges_and_bond_orders": "Intrinsic charges and spin populations come from the DFT code's own form of intrinsic atomic orbitals, and bond orders are Wiberg–Mayer indices in similar orbitals.", "spin_orbit_coupling": "Only degenerate radicals' first-order lowering is counted, from their PBE0 orbitals, or for a free atom from the DFT code's built-in PBE atom."}, "check_against_measurements": "This kind of step is unchecked, as the check had no such case. On 16 measured enthalpies of reductive elimination (of H2, CH4, SiH4 or a halogen, mostly from groups 13 and 14), ωB97M-V is off by a mean of 11 kJ/mol (3.7%), and passes the marks that were set beforehand.", "check_of_the_search": "Of 139 random reactions that were searched again, with 2.5 times the effort and other random starts, 0 of 263 species and 2 of 32 saddles came out over 4 kJ/mol lower. The largest fall in a barrier was 41 kJ/mol (13%). The reaction enthalpies moved by a mean of 0.1 kJ/mol (0.04%). That leaves out 1 whose repeat hadn't ended.", "products_less_reactants": {"enthalpy_at_298_K_kJ_per_mol": {"ωB97M-V": 165.4, "PBE0-D3(BJ)": 170.2, "r²SCAN-D4": 163.3, "ωB97M(2)": 162.7, "CCSD(T)": 159.7}, "agreement": "The 5 values agree on its sign. They span 11 kJ/mol, or 6% of ωB97M-V's.", "its_parts_kJ_per_mol": {"ωB97M-V electronic energy": 180.8, "spin–orbit shift": 0.0, "PBE0-D3(BJ) zero-point energy": -15.9, "heating to 298 K": 0.5}, "PBE0-D3(BJ)_entropy_at_298_K_J_per_mol_K": 184, "ωB97M-V_Gibbs_energy_at_1_bar_kJ_per_mol": {"298 K": 111, "500 K": 72, "700 K": 34}, "D3(BJ)_dispersion's_part_of_PBE0's_value_kJ_per_mol": 21.7}, "barrier": {"path": "One step, in the reactant's spin, in which a hydrogen moves from the ligand's β carbon to the centre, through a four-membered ring. No other mechanism was searched, and one may be faster.", "search": "It's the lowest found in 32 tries with the learned potential OrbMol-v2, refined in PBE0-D3(BJ). Only the potential's own saddle, which lies close by, was followed downhill to both sides.", "check_against_measurements": "This reaction counts as unchecked, as the check had too few cases like it. A check on 9 measured activation energies (of β-hydride elimination from alkyls of B, Al and Ga, and of the decay of SiH4, Si2H6 and GeH4) missed its marks, as only 5 gave a saddle in PBE0. With ωB97M-V added for such saddles, 9 of the same cases give one, and ωB97M-V is off by a mean of 10 kJ/mol (6.3%), and most on Si2H6, whose saddle lies under its products. Its changes between like molecules are 83% off, and too few are clear for a verdict.", "from_the_separate_reactants_to_the_saddle_without_tunnelling": {"enthalpy_at_298_K_kJ_per_mol": {"ωB97M-V": 332.2, "PBE0-D3(BJ)": 323.0, "r²SCAN-D4": 312.9, "ωB97M(2)": 334.8, "CCSD(T)": 334.6}, "agreement": "The 5 values agree on its sign. They span 22 kJ/mol, or 7% of ωB97M-V's.", "its_parts_kJ_per_mol": {"ωB97M-V electronic energy": 346.9, "spin–orbit shift": 0.0, "PBE0-D3(BJ) zero-point energy": -12.0, "heating to 298 K": -2.8}, "PBE0-D3(BJ)_entropy_at_298_K_J_per_mol_K": -12, "ωB97M-V_Gibbs_energy_at_1_bar_kJ_per_mol": {"298 K": 336, "500 K": 337, "700 K": 338}, "D3(BJ)_dispersion's_part_of_PBE0's_value_kJ_per_mol": -1.9}, "saddle_in_PBE0-D3(BJ)": {"imaginary_wavenumber_cm⁻¹": 587, "breaking": [{"bond": "C–H", "length_Å": 1.416, "order": 0.42}, {"bond": "Si–N", "length_Å": 2.239, "order": 0.26}], "forming": [{"bond": "Si–H", "length_Å": 1.666, "order": 0.35}], "moving_hydrogen's_intrinsic_charge_e": -0.07, "centre's_intrinsic_charge_e": 1.36, "atoms_Å": "Si 0.000 0.000 0.000; C -1.700 -0.628 -0.434; H -2.087 -1.357 0.274; H -1.643 -1.079 -1.429; H -2.403 0.206 -0.510; C 1.108 -2.500 0.280; N 1.285 -1.115 -0.079; C 2.646 -0.779 -0.406; H 1.267 -3.150 -0.590; H 1.820 -2.806 1.055; H 0.103 -2.668 0.665; H 3.006 -1.369 -1.260; H 3.315 -0.983 0.440; H 2.723 0.276 -0.664; C 0.029 2.506 -1.286; N 0.457 1.134 -1.263; C 0.741 0.645 -2.592; H 0.794 3.147 -1.743; H -0.900 2.653 -1.859; H -0.144 2.877 -0.273; H -0.130 0.735 -3.259; H 1.562 1.207 -3.055; H 1.030 -0.406 -2.563; C -0.683 0.718 2.059; N -0.353 -0.577 2.134; C 0.857 -0.771 2.899; H -0.290 1.449 2.780; H -1.696 0.957 1.733; H -0.010 1.346 0.982; H 1.749 -0.331 2.419; H 0.776 -0.322 3.898; H 1.051 -1.835 3.033"}}, "rates": {"method": "Transition-state theory for this one path, with no tunnelling or recrossing. It's capped where the step or its reverse would outrun the collisions of hard spheres 5 Å across. It's the forward rate alone, in the high-pressure limit, so a small molecule at a reactor's pressure can be far slower, and a surface far faster. The rates aren't checked against measurements, and an error of 10 kJ/mol changes one 8-fold at 300 °C. The methods share their entropies, whose error can be tenfold too, and isn't in the spread.", "200 °C": {"log10_of_the_rate_per_s": {"ωB97M-V": -24.2, "PBE0-D3(BJ)": -23.2, "r²SCAN-D4": -22.1, "ωB97M(2)": -24.5, "CCSD(T)": -24.5}, "spread_across_methods_in_powers_of_ten": 2.4, "in_ωB97M-V": {"set_by": "the saddle", "ΔH_kJ_per_mol": 331, "log10_of_the_prefactor_of_exp(−ΔH/RT)_per_s": 12.4}}, "300 °C": {"log10_of_the_rate_per_s": {"ωB97M-V": -17.7, "PBE0-D3(BJ)": -16.8, "r²SCAN-D4": -15.9, "ωB97M(2)": -17.9, "CCSD(T)": -17.9}, "spread_across_methods_in_powers_of_ten": 2.0, "in_ωB97M-V": {"set_by": "the saddle", "ΔH_kJ_per_mol": 331, "log10_of_the_prefactor_of_exp(−ΔH/RT)_per_s": 12.5}}, "400 °C": {"log10_of_the_rate_per_s": {"ωB97M-V": -13.1, "PBE0-D3(BJ)": -12.4, "r²SCAN-D4": -11.6, "ωB97M(2)": -13.3, "CCSD(T)": -13.3}, "spread_across_methods_in_powers_of_ten": 1.7, "in_ωB97M-V": {"set_by": "the saddle", "ΔH_kJ_per_mol": 331, "log10_of_the_prefactor_of_exp(−ΔH/RT)_per_s": 12.6}}}, "species": [{"species": "SiMe(NMe2)3", "name": "tris(dimethylamino)(methyl)silane", "formula": "C7H21N3Si", "spin": "singlet", "starts_relaxed": {"by the learned potential": 32, "by DFT, until clearly higher": 2}, "in_PBE0-D3(BJ)": {"bonds_to_the_centre": [{"ligand": "Me", "count": 1, "distances_Å": {"Si–C": 1.869}, "bond_order": 0.84, "relaxed_force_constant_N_per_m": 281, "ligand's_intrinsic_charge_e": -0.31}, {"ligand": "NMe2", "count": 3, "distances_Å": {"Si–N": 1.723}, "bond_order": 0.82, "relaxed_force_constant_N_per_m": 407, "ligand's_intrinsic_charge_e": -0.37}], "angles_degrees": {"C–Si–N": [109], "N–Si–N": [110]}, "centre's_charge_e": {"intrinsic": 1.43, "Bader": 3.09}, "dipole_moment_D": 0.22, "highest_filled_level_eV": -5.94, "orbital_gap_eV": 5.69, "zero_point_energy_kJ_per_mol": 749.2, "entropy_at_298_K_J_per_mol_K": 527, "strongest_harmonic_infrared_bands_[cm⁻¹,km/mol]": [[1021, 374], [1245, 217], [1329, 227], [2968, 517], [3012, 340]], "atoms_Å": "Si 0.000 0.000 0.000; C -1.646 -0.765 -0.445; H -1.889 -1.595 0.221; H -1.639 -1.151 -1.466; H -2.454 -0.035 -0.373; C 1.135 -2.482 0.464; N 1.240 -1.187 -0.154; C 2.567 -0.882 -0.616; H 1.418 -3.280 -0.235; H 1.787 -2.576 1.346; H 0.113 -2.674 0.792; H 2.907 -1.620 -1.354; H 3.305 -0.880 0.202; H 2.588 0.100 -1.088; C 0.233 1.178 -2.494; N 0.323 1.316 -1.065; C 0.996 2.517 -0.650; H -0.315 2.018 -2.941; H 1.224 1.145 -2.972; H -0.290 0.260 -2.764; H 2.033 2.564 -1.017; H 0.480 3.409 -1.027; H 1.024 2.579 0.438; C -1.119 1.420 2.097; N -0.058 0.571 1.625; C 1.069 0.518 2.518; H -0.792 2.462 2.226; H -1.501 1.077 3.067; H -1.954 1.424 1.395; H 1.527 1.507 2.671; H 0.772 0.143 3.506; H 1.835 -0.148 2.122"}}, {"species": "SiHMe(NMe2)2", "name": "bis(dimethylamino)(methyl)silane", "formula": "C5H16N2Si", "spin": "singlet", "starts_relaxed": {"by the learned potential": 32, "by DFT, until clearly higher": 2}, "in_PBE0-D3(BJ)": {"bonds_to_the_centre": [{"ligand": "H", "count": 1, "distances_Å": {"Si–H": 1.496}, "bond_order": 0.86, "relaxed_force_constant_N_per_m": 264, "ligand's_intrinsic_charge_e": -0.19}, {"ligand": "Me", "count": 1, "distances_Å": {"Si–C": 1.869}, "bond_order": 0.86, "relaxed_force_constant_N_per_m": 284, "ligand's_intrinsic_charge_e": -0.31}, {"ligand": "NMe2", "count": 2, "distances_Å": {"Si–N": 1.719}, "bond_order": 0.85, "relaxed_force_constant_N_per_m": 414, "ligand's_intrinsic_charge_e": -0.36}], "angles_degrees": {"C–Si–H": [108], "C–Si–N": [108, 115], "H–Si–N": [103, 115], "N–Si–N": [108]}, "centre's_charge_e": {"intrinsic": 1.21, "Bader": 2.98}, "dipole_moment_D": 0.61, "highest_filled_level_eV": -6.1, "orbital_gap_eV": 5.87, "zero_point_energy_kJ_per_mol": 554.1, "entropy_at_298_K_J_per_mol_K": 451, "strongest_harmonic_infrared_bands_[cm⁻¹,km/mol]": [[872, 183], [1025, 208], [2150, 178], [2977, 346], [3017, 193]], "atoms_Å": "Si 0.000 0.000 0.000; H 0.151 1.280 0.758; C -1.177 0.296 -1.421; H -0.755 1.069 -2.068; H -2.156 0.647 -1.086; H -1.322 -0.602 -2.026; C 2.656 0.613 -0.534; N 1.615 -0.377 -0.450; C 1.948 -1.627 -1.083; H 2.892 0.888 -1.572; H 2.359 1.521 -0.006; H 3.584 0.245 -0.076; H 2.131 -1.514 -2.161; H 1.136 -2.344 -0.948; H 2.854 -2.062 -0.641; C -1.962 -1.782 0.913; N -0.602 -1.314 0.930; C 0.149 -1.798 2.063; H -2.486 -1.427 0.027; H -2.528 -1.451 1.796; H -1.995 -2.879 0.901; H 1.176 -1.434 2.018; H 0.182 -2.894 2.071; H -0.288 -1.474 3.018"}}, {"species": "MeN=CH2", "name": "N-methylmethanimine", "formula": "C2H5N", "smiles": "C=NC", "spin": "singlet"}], "run_times": ["search over shapes, conformers and spins, with the learned potential OrbMol-v2, 3 runs (8 to 32 atoms): 23 to 106 s each on 4 vCPUs (AMD EPYC).", "PBE0-D3(BJ) relaxations and vibrations, in the DFT code (32 atoms): 95 s on 16 vCPUs (AMD EPYC).", "single points in four functionals, with PBE0's charges and bond orders, in the DFT code, 2 runs (32 atoms): 81 to 83 s each on 16 vCPUs (AMD EPYC).", "PBE0-D3(BJ) relaxations and vibrations, in the DFT code (24 atoms): 76 s on 8 vCPUs (AMD EPYC).", "single points in four functionals, with PBE0's charges and bond orders, in the DFT code (24 atoms): 84 s on 8 vCPUs (AMD EPYC).", "PBE0-D3(BJ) relaxations and vibrations, in the DFT code (8 atoms): 34 s on 4 vCPUs (AMD EPYC).", "single points in four functionals, with PBE0's charges and bond orders, in the DFT code (8 atoms): 23 s on 4 vCPUs (AMD EPYC).", "CCSD(T) in a triple-zeta basis, and MP2 in a quadruple-zeta one, in the DFT code, 2 runs (32 atoms): 44 s each on one H200.", "CCSD(T) in a triple-zeta basis, and MP2 in a quadruple-zeta one, in the DFT code (24 atoms): 196 s on 32 vCPUs (AMD EPYC).", "CCSD(T) in a triple-zeta basis, and MP2 in a quadruple-zeta one, in the DFT code (8 atoms): 6 s on 8 vCPUs (AMD EPYC).", "search for the saddle point, with the learned potential OrbMol-v2 (32 atoms): 815 s on 4 vCPUs (Intel Xeon).", "PBE0-D3(BJ) saddle search and vibrations, in the DFT code (32 atoms): 88 s on 16 vCPUs (AMD EPYC)."]}